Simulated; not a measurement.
{"formula": "V12Ga3Al", "space_group": "Pmmm", "property": "altermagnetism and spin splitting", "method": {"name": "r²SCAN", "program": "dft", "known_error": "Its classing of a given order agreed with a second analysis for all 137 antiferromagnets in our tests, so it is as sure as the calculated order and structure."}, "notes": ["In the calculated order, spins are opposed in all of the V3–V4 pairs at 2.40 Å and in all of the V1–V1 pairs at 2.40 Å. An element's sites are numbered as they come in the structure. The real crystal's pattern can be another.", "The remaining notes are on the crystal's structure and ground state.", "r²SCAN can give a metal moments that are too large, or that the real one lacks, and can choose the wrong order."], "caution": "The crystal's structure or ground state is in some doubt; see the notes after the results.", "structure": {"cell": {"a": 4.776, "b": 4.807, "c": 9.66}, "sites": [["V", "2m", 0, 0.2495, 0], ["V", "2n", 0, 0.2503, 0.5], ["V", "2s", 0.5, 0, 0.1252], ["V", "2s", 0.5, 0, 0.3733], ["V", "4x", 0.2534, 0.5, 0.25], ["Ga", "1f", 0.5, 0.5, 0], ["Ga", "2q", 0, 0, 0.25], ["Al", "1h", 0.5, 0.5, 0.5]], "relaxed_in": "r²SCAN", "starting_structure": "a calculated one from the Alexandria database"}, "values": {"is_altermagnet": false, "largest_spin_moment_within_a_sphere_μB": 1.25}, "ground_state": {"method": "r²SCAN", "program": "dft", "energy_above_hull_meV_per_atom": 49, "magnetic_order": "antiferromagnetic"}, "notes_on_the_results": {"notes": ["It isn't an altermagnet, since an inversion takes one spin's atoms to the other's, which makes the two spins' bands the same at every k-point. None of the orders that were searched is one.", "The remaining notes are on the crystal's structure and ground state.", "In its magnetic order, a distortion shifts atoms by up to 0.09 Å, which is averaged out in the structure that is given."]}}